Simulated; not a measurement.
{"formula": "Cs2LiPuI6", "space_group": "C2/m", "property": "magnetic ground state among collinear orders", "method": {"name": "r²SCAN+rVV10", "program": "dft", "known_error": "On compounds of Ce, Yb and the actinides in our tests, it told rightly whether a magnet has a net moment or is an antiferromagnet in 29 of 41, and gave moments to 30 of 43 that have no magnetic order."}, "notes": ["The moments are spins alone, and a site's is that within a sphere whose radius is about 0.4 of its atom's shortest bond.", "The values with spin–orbit coupling rest on a further run, with no atom moved and the spins started along c. All the others leave it out. A small change in an actinide's spin doesn't show that the coupling matters little.", "A partly filled 5f shell has several states in r²SCAN, and a calculation can end in one that is up to 0.1 eV per atom above the lowest, with another gap and another ranking of the magnetic orders. An order of the 5f electrons can distort a crystal far more here than it really does: in our tests it strained a cubic one by 3.5%.", "The moments on plutonium are the spins alone, without the orbital moment, which opposes the spin and is usually as large or larger. The real moments on plutonium, and their order, may be quite different, or they may vanish. With five 5f electrons plutonium's real moment is about 1 μB at most, and with six it is zero, so a larger spin here doesn't mean a larger real moment.", "r²SCAN puts the filled 5f levels of plutonium too high and the empty ones too low, so the real gap may be much wider than r²SCAN's, as it was by 1.5 to 2 eV in our tests of three dioxides.", "With spin–orbit coupling a gap in r²SCAN+rVV10 is usually too narrow, so it needn't be nearer the real one than the gap without."], "caution": "Some of these results are doubtful; see the notes after them.", "structure": {"cell": {"a": 14.302, "b": 8.311, "c": 7.198, "beta": 94.5}, "sites": [["Cs", "4i", 0.3359, 0, 0.2573], ["Li", "2a", 0, 0, 0], ["Pu", "2c", 0, 0, 0.5], ["I", "4i", 0.1696, 0, 0.7902], ["I", "8j", 0.0862, 0.2551, 0.2569]], "relaxed_in": "r²SCAN+rVV10", "starting_structure": "a calculated one from the Alexandria database"}, "values": {"magnetic_order": "antiferromagnetic", "kind_of_order_is_decided_in_this_method": false, "net_moment_μB_per_formula_unit": 0.0, "site_moments_μB": {"Pu": [4.91, -4.91]}, "with_spin_orbit": {"sizes_of_spin_moments_μB": {"Pu": 4.74}}, "without_it_on_the_same_k_points": {"sizes_of_spin_moments_μB": {"Pu": 4.91}}, "list_of_orders_from_another_structure_or_filling": [{"order": "the ground state's order (spins opposed in all of the Pu–Pu pairs at 7.18 Å and 2/3 at 8.27 Å)", "energy_meV_per_magnetic_atom": -21}, {"order": "spins opposed in none of the Pu–Pu pairs at 7.18 Å and 2/3 at 8.27 Å", "energy_meV_per_magnetic_atom": -20}, {"order": "parallel spins", "energy_meV_per_magnetic_atom": 0}, {"order": "spins opposed in all of the Pu–Pu pairs at 7.18 Å and none at 8.27 Å", "energy_meV_per_magnetic_atom": 0.2}]}, "ground_state": {"method": "r²SCAN+rVV10", "program": "dft", "energy_above_hull_meV_per_atom": 0}, "notes_on_the_results": {"notes": ["By their coarse meshes of k-points, the list's energies can be several meV off.", "The crystal's relaxation began in space group P-3m1 with 10 atoms in the primitive cell, and didn't keep that symmetry.", "The magnetic order is undecided, since the lowest states are too close to rank with confidence. One of them has a net moment of 5.0 μB per formula unit, and the values are for another. Spins are opposed in all of the Pu–Pu pairs at 7.20 Å and in all at 8.27 Å. With its spins parallel, the net moment is 5.00 μB per formula unit, which counts the spin outside the spheres too.", "This is the lowest state found from four collinear starts. The list's distances and energies, per Pu, are from rougher runs with fewer k-points, on the structure to which parallel spins first relaxed. With the two compared states relaxed and with the full k-points, this state lies 0.4 meV per Pu below parallel spins.", "Parallel spins gain 28 meV per Pu by a distortion that changes the crystal's symmetry, to which an opposed order led, and the comparison allows for that. Much of that gain may come from another filling of the f orbitals, and not from the atoms' moves.", "The list is from before parallel spins gained 28 meV per Pu, so its differences hold much of that gain, and aren't couplings of the spins.", "The ground state's band edges weren't searched for again with spin–orbit coupling, so its gap with that may be too wide."]}}